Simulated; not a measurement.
{"formula": "MgB12C2", "space_group": "Imma", "property": "Seebeck coefficient against doping and temperature", "of": {"carriers": "electrons"}, "method": {"name": "Boltzmann equation at a constant relaxation time, on r²SCAN's bands with spin–orbit coupling", "program": "The DFT code and BoltzTraP2 26.3.1", "known_error": "In our only tests with gaps over 1 eV in r²SCAN, on three oxides and TiCoSb, whose gaps reach 2.2 eV, it fell short of all 14 measured coefficients, typically by a third."}, "notes": ["BoltzTraP2 interpolated the bands from 404 k-points that symmetry leaves distinct, and misses further points near the edges by about 1 meV.", "Each mass is that of one parabolic band with as many electrons and the same conductivity or Seebeck coefficient.", "The values without an axis are for grains of all orientations side by side.", "While one sign of carrier conducts, the coefficient depends on how the relaxation time changes with energy, and not on its length. The second set of values has scattering in proportion to the density of states, which in doped crystals missed measurements by more, nearly always falling short, and sometimes had the wrong sign.", "The highest power factor is sought among the dopings of 10¹⁷ to 10²¹ per cm³ that give the coefficient the carriers' own sign, and leave the Fermi level within 0.5 eV of the gap.", "Doping only moves the Fermi level in the static crystal's bands, which is crude at 10²¹ per cm³. Phonon drag and polarons are left out, and whether the crystal can be so doped or so heated isn't calculated.", "The remaining notes are on the crystal's structure and ground state.", "The gap in r²SCAN is typically 20 to 30% too narrow, by our tests."], "values": {"net_doping_per_cm3": [1e+18, 1e+19, 1e+20, 1e+21], "seebeck_coefficient_microvolt_per_K": {"300 K": [-548, -354, -181, -46], "600 K": [-650, -452, -259, -87], "900 K": [-697, -499, -302, -119]}, "seebeck_coefficient_with_scattering_by_density_of_states_microvolt_per_K": {"300 K": [-434, -244, -106, -33], "600 K": [-575, -379, -199, -59], "900 K": [-640, -443, -251, -81]}, "seebeck_coefficient_by_axis_microvolt_per_K": {"a": {"300 K": [-557, -362, -182, -37], "600 K": [-645, -447, -252, -77], "900 K": [-689, -491, -294, -111]}, "b": {"300 K": [-553, -359, -186, -48], "600 K": [-654, -457, -263, -88], "900 K": [-699, -501, -304, -116]}, "c": {"300 K": [-520, -327, -163, -50], "600 K": [-639, -442, -253, -98], "900 K": [-701, -503, -308, -136]}}, "conductivity_over_relaxation_time_1e18_per_ohm_m_s": {"300 K": [0.05, 0.5, 4.6, 38], "600 K": [0.043, 0.43, 4.2, 37], "900 K": [0.039, 0.39, 3.8, 34]}, "conductivity_over_relaxation_time_by_axis_1e18_per_ohm_m_s": {"a": {"300 K": [0.035, 0.35, 3.4, 26], "600 K": [0.031, 0.31, 3.0, 24], "900 K": [0.027, 0.27, 2.6, 22]}, "b": {"300 K": [0.085, 0.85, 8.1, 71], "600 K": [0.077, 0.77, 7.6, 68], "900 K": [0.071, 0.71, 7.0, 62]}, "c": {"300 K": [0.03, 0.29, 2.4, 18], "600 K": [0.022, 0.22, 2.1, 18], "900 K": [0.019, 0.19, 1.9, 17]}}, "fermi_level_above_the_conduction_band_bottom_eV": {"300 K": [-0.09, -0.03, 0.05, 0.21], "600 K": [-0.25, -0.13, 0.0, 0.2], "900 K": [-0.43, -0.25, -0.07, 0.18]}, "conductivity_mass_in_electron_masses": {"300 K": [0.56, 0.57, 0.61, 0.74], "600 K": [0.65, 0.65, 0.67, 0.77], "900 K": [0.72, 0.72, 0.73, 0.83]}, "seebeck_mass_in_electron_masses": {"300 K": [1.5, 1.6, 1.7, 1.5], "600 K": [1.7, 1.7, 1.7, 1.5], "900 K": [1.6, 1.6, 1.6, 1.5]}, "highest_power_factor_over_relaxation_time_1e10_W_per_m_K2_s": {"300 K": 16, "600 K": 36, "900 K": 53}, "doping_at_that_power_factor_per_cm3": {"300 K": 2e+20, "600 K": 4e+20, "900 K": 5e+20}, "seebeck_coefficient_at_that_power_factor_microvolt_per_K": {"300 K": -138, "600 K": -159, "900 K": -168}, "gap_of_these_bands_eV": 2.41}, "structure": {"cell": {"a": 5.603, "b": 9.802, "c": 7.916}, "sites": [["Mg", "4e", 0, 0.25, 0.1379], ["B", "8h", 0, 0.0936, 0.6814], ["B", "8h", 0, 0.1671, 0.4794], ["B", "16j", 0.1615, 0.0641, 0.3396], ["B", "16j", 0.2396, 0.085, 0.948], ["C", "8h", 0, 0.1619, 0.871]], "relaxed_in": "r²SCAN", "starting_structure": "a calculated one from the Materials Project"}, "ground_state": {"method": "r²SCAN", "program": "dft", "energy_above_hull_meV_per_atom": 0, "magnetic_order": "none"}, "notes_on_the_results": {"notes": ["The bands have a gap of 2.41 eV, against a gap of 2.41 eV without spin–orbit coupling.", "Within 0.3 eV of their bottom, the conduction bands have minima at the zone-boundary point k = (0.5, 0, 0.5) (2 valleys), at a point near k = (0.25, 0, 0.01) (2 valleys, 0.04 eV higher) and at a point near k = (0, 0.52, 0) (2 valleys, 0.29 eV higher). Here k is in the reciprocal axes of the conventional cell. Valleys with a barrier of under 15 meV between them count as one."]}, "run_times": {"this_property": ["r²SCAN+SOC single point with band energies, 3 runs (30 atoms, 45 k-points): from 16 s (bands at 38 k-points) to 66 s (bands at 224 k-points) on 16 vCPUs (AMD EPYC), summing to 2.3 min.", "BoltzTraP2, band interpolation and Boltzmann transport (30 atoms, 12 bands, 404 irreducible k-points): 4 s on 4 vCPUs (Intel Xeon).", "BoltzTraP2, band interpolation and search for valleys (30 atoms, 12 bands, 404 irreducible k-points): 3 s on 4 vCPUs (Intel Xeon).", "Together these used 37 vCPU-minutes."]}}